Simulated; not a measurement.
{"formula": "Ca2MgBi2", "space_group": "Ibam", "property": "band gap", "method": {"name": "HSE06, without phonons or spin–orbit coupling, but for the values that name the coupling", "program": "dft", "known_error": "In our tests on 56 compounds of Tl, Pb or Bi, HSE06 without spin–orbit coupling missed the measured gap by 0.5 eV on average, and was usually too wide."}, "notes": ["The change that spin–orbit coupling makes to the gap is from HSE06 made self-consistent with it.", "The gap with the coupling is the one to compare with measurement.", "In our tests on 16 gaps under 4 eV, HSE06 with the coupling was 0.2 eV narrower than measured on average, and it can be 1 eV narrower in an ionic crystal.", "The remaining notes are on the crystal's structure and ground state.", "The ground state's two gaps alone don't show whether spin–orbit coupling has inverted the bands."], "values": {"band_gap_eV": 1.25, "gap_type": "direct", "valence_top_at": "Γ", "conduction_bottom_at": "Γ", "least_direct_gap_eV": 1.25, "band_gap_with_spin_orbit_eV": 0.74, "least_direct_gap_with_spin_orbit_eV": 0.74}, "structure": {"cell": {"a": 7.472, "b": 12.992, "c": 6.551}, "sites": [["Ca", "8j", 0.1703, 0.3643, 0], ["Mg", "4a", 0, 0, 0.25], ["Bi", "8j", 0.2403, 0.1213, 0]], "relaxed_in": "r²SCAN+rVV10", "starting_structure": "a calculated one from the Alexandria database"}, "ground_state": {"method": "r²SCAN+rVV10", "program": "dft", "energy_above_hull_meV_per_atom": 51, "band_gap_eV": 1.08, "band_gap_with_spin_orbit_eV": 0.6, "magnetic_order": "none"}, "notes_on_the_results": {"notes": ["The remaining notes are on the crystal's structure and ground state.", "The crystal lies 51 meV per atom above another structure of this formula, one from OQMD in space group Cmc2_1."]}, "run_times": {"this_property": ["HSE06 single point with band energies, 3 runs (10 atoms, bands at 1 k-point): from 18 s (16 k-points) to 40 s (4×4×4 k-mesh) on 16 vCPUs (Intel Xeon), summing to 81 s.", "HSE06+SOC single point (10 atoms, 32 k-points): 3.0 min on 16 vCPUs (Intel Xeon).", "Together these used 70 vCPU-minutes."]}}